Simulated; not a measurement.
{"formula": "SrRh2Ga2", "space_group": "P4/nmm", "property": "electric field gradients and quadrupole couplings", "method": {"name": "r²SCAN", "program": "dft", "known_error": "In our tests on 74 crystals, 83 quadrupole couplings of various elements lay typically 10% from the measured ones, and within 25% four times in five, though small ones can be far off."}, "notes": ["The gradients are for atoms at rest. Vzz is the tensor's principal value of largest size. A coupling is the size of eQVzz/h, for the isotope's tabulated quadrupole moment Q (Stone, IAEA, INDC(NDS)-0833, 2021). A site's number counts its element's sites in the structure's order."], "caution": "Some of these results are doubtful; see the notes after them.", "structure": {"origin_choice": 2, "cell": {"a": 4.367, "c": 9.956}, "sites": [["Sr", "2c", 0.25, 0.25, 0.2397], ["Rh", "2a", 0.75, 0.25, 0], ["Rh", "2c", 0.25, 0.25, 0.622], ["Ga", "2b", 0.75, 0.25, 0.5], ["Ga", "2c", 0.25, 0.25, 0.8793]], "relaxed_in": "r²SCAN", "starting_structure": "a calculated one from the Open Quantum Materials Database"}, "values": {"sites": {"Sr": {"Vzz_1e21_V_per_m2": -0.72, "asymmetry": 0.0, "isotope": "87Sr", "quadrupole_coupling_size_MHz": 5.29, "highest_NQR_line_MHz": 0.882}, "Rh1": {"Vzz_1e21_V_per_m2": 7.88, "asymmetry": 0.0}, "Rh2": {"Vzz_1e21_V_per_m2": -2.68, "asymmetry": 0.0}, "Ga1": {"Vzz_1e21_V_per_m2": -0.1, "asymmetry": 0.0, "Vzz_axis": "along c", "isotope": "69Ga", "quadrupole_coupling_size_MHz": 0.426, "highest_NQR_line_MHz": 0.213}, "Ga2": {"Vzz_1e21_V_per_m2": -1.95, "asymmetry": 0.0, "Vzz_axis": "along c (towards a neighbouring Rh)", "isotope": "69Ga", "quadrupole_coupling_size_MHz": 8.08, "highest_NQR_line_MHz": 4.04}}}, "ground_state": {"method": "r²SCAN", "program": "dft", "energy_above_hull_meV_per_atom": 39, "magnetic_order": "none"}, "notes_on_the_results": {"notes": ["By Löwdin's projections, Ga1's p orbital along the axis of Vzz holds 0.71 electrons, and the two across it 0.64 each on average; Ga2's p orbital along the axis of Vzz holds 0.75 electrons, and the two across it 0.70 each on average. These counts move charge from anions to cations, so they compare only between sites with like neighbours, and to about 0.03 electron. In our tests an imbalance of under 0.2 electron followed the gradient poorly.", "At Sr, Rh1 and Rh2, a coarser mesh of k-points may change the gradient by up to a quarter, or by 0.04 × 10²¹ V/m² where it is small.", "The remaining notes are on the crystal's structure and ground state.", "The crystal lies 39 meV per atom above another structure of this formula, one from the Materials Project in space group Fddd."]}, "run_times": {"this_property": ["r²SCAN single point with electric field gradients (10 atoms, 2,028 k-points): 18 s on 16 vCPUs (Intel Xeon).", "r²SCAN single point with electric field gradients (10 atoms, 968 k-points): 18 s on 4 vCPUs (AMD EPYC).", "r²SCAN single point (10 atoms, 486 k-points): 20 s on 4 vCPUs (AMD EPYC).", "Together these used 7.3 vCPU-minutes."]}}